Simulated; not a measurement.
{"subject": "Diffusion of Ca along the Σ5 (310)[001] symmetric tilt boundary of Cu (fcc)", "series": ["Solutes and the host's own atoms diffusing along the Σ5 (310)[001] symmetric tilt boundary of Cu (fcc), in which the moving element changes", "Diffusion of Ca along grain boundaries of Cu (fcc), in which the boundary changes", "Diffusion of Ca along the Σ5 (310)[001] symmetric tilt boundary of metals, in which the host changes"], "method": "Plane-wave PAW r²SCAN, at a cutoff of 450 eV, with no spin–orbit coupling, zero-point energy, tunnelling or entropy. The periodic cell has 160 sites and one defect, 9.1 Å from its images. Its size is fixed, as are the atoms at its second boundary, 11.6 Å away. The perfect crystal's cell has 108 sites, and meshes that are about as dense. A learned potential proposed the defect's forms and the hops between them, some of several atoms at once, within about 4.5 Å of the boundary. An optimiser of ours then relaxed on r²SCAN's forces the forms that might be lowest, and the forms and saddles of the lowest routes, aiming at 0.03 eV/Å, on 4 k-points and with a Gaussian smearing of 0.25 eV. Those runs had no spin. It passed by those of the host's hops that the potential, corrected by the case's DFT results, put about 0.3 eV or more under their route's top. Hops in which atoms pass from site to site in a ring round the cell were left out. Each relaxed hop was traced from end to end, in steps that move no atom by more than about 1 Å, so a short one may have no points but its ends and its top. No frequencies were calculated. Each energy is a single point on 32 k-points, with a search for lower electronic states, extrapolated from a smearing of 0.15 eV. There the program solves a few k-points and interpolates to the rest, and the search's trials take a coarser mesh. The other methods are such single points on r²SCAN's deciding structures, on 32 k-points, scaled to their own volume of Cu: PBEsol (360 eV, lengths × 0.9964) and RPBE (360 eV, lengths × 1.0269). Lengths, charges and moments are r²SCAN's. A route is a chain of hops that carries Ca on without end, at least partly along the named direction, and its migration barrier is its highest point over that defect's lowest form. A guest and its vacancy or extra atom travel together, within about half the cell's width, so routes on which they part are left out. Each activation energy counts from the lowest state in its own cell, so where the boundary binds the mover it can have a higher one than the crystal and still carry more. An activation energy adds the cost of forming that defect from the lowest state of Ca in the same cell, with the host's atoms taken from or given to the perfect crystal.", "known_errors": "In random cases without a gap, a second search, twice as hard and on another potential, changed the easiest direction's value by 0.03 eV on average (2% of the mean value), and by over 0.1 eV in 4 of 32, and the other direction's by 0.02 eV on average (1% of the mean value), and by over 0.1 eV in 3 of 32. In tests, mostly of metals' grain boundaries, a new search in a cell of about twice the area changed the easiest direction's value by 0.15 eV on average (8% of the mean value), and by over 0.1 eV in 7 of 12, and the other direction's by 0.13 eV on average (6% of the mean value), and by over 0.1 eV in 3 of 11. One ordered boundary or interface at 0 K isn't a real one, which is more disordered and has many routes.", "lab_check": "This sort missed its lab check, of activation energies in metals. Differences between guests in one metal were off by 0.41 eV, or 148% of their measured size. Differences between metals' self-diffusion were off by 0.50 eV, or 54% of their measured size. Most guests' measurements are of the triple product, which includes segregation, and were compared with the route's top over the guest in the perfect crystal. The median of three of our higher-energy boundaries stood for a polycrystal. Each was taken in its easiest direction, though a real polycrystal needs the harder ones too.", "clean_boundary": {"method": "r²SCAN", "crystal": "fcc", "sigma": 5, "disorientation_deg": 36.87, "energy_J_m2": 0.972, "excess_volume_A": 0.33, "work_of_separation_J_m2": 2.82, "roomiest_hole_radius_A": 2.03, "roomiest_hole_radius_in_the_bulk_A": 1.79, "repeat_in_coincidence_cells": 1, "found_by": "A search of 1,189 trials on interatomic potentials, ranked by the learned PET-MAD, varied the grains' slide, the boundary's number of atoms and its repeat, at the crystal's composition. r²SCAN relaxed the lowest candidates, and this is the lowest of those that ended soundly, or the simplest that ties with it."}, "doubts": ["Some of these results are doubtful; see the notes after them."], "in_the_perfect_crystal": [{"defect": "Ca on a site", "searched": {"PET-MAD": {"starts": 5, "forms": 1}, "r²SCAN": {"forms": 1}}, "forms": [{"form": "A", "Ca": {"neighbours_A": {"Cu": [2.67, 2.67, 2.67, 2.67, 2.67, 2.67, 2.67, 2.67, 2.67, 2.67, 2.67, 2.67]}, "next_atom_beyond_those_A": 3.55, "Voronoi_volume_A3": 13.4, "from_the_nearest_Cu_site_A": 0.0, "Bader_charge_e": 1.2}, "over_the_lowest_form_eV": {"r²SCAN": 0.0}}], "lowest_form_over_the_lowest_state_of_Ca_here_eV": {"r²SCAN": 0.0, "PBEsol": 0.0, "RPBE": 0.0}}, {"defect": "Ca in place of Cu, with one Cu vacancy", "searched": {"PET-MAD": {"starts": 20, "forms": 6, "paths": 11}, "r²SCAN": {"forms": 2, "paths": 1}}, "forms": [{"form": "A", "Ca": {"neighbours_A": {"Cu": [2.53, 2.53, 2.53, 2.53, 2.85, 2.85, 2.86, 2.87]}, "next_atom_beyond_those_A": 3.28, "Voronoi_volume_A3": 16.3, "from_the_nearest_Cu_site_A": 1.24, "Bader_charge_e": 1.28}, "emptiest_Cu_site_before_it_was_emptied": {"neighbours_A": {"Cu": [2.53, 2.53, 2.53, 2.53, 2.53, 2.53, 2.53, 2.53, 2.53, 2.53, 2.53, 2.53]}, "next_atom_beyond_those_A": 3.58, "Voronoi_volume_A3": 11.4}, "nearest_atom_to_that_site_now_A": 1.29, "Ca_to_that_A": 1.29, "over_the_lowest_form_eV": {"r²SCAN": 0.0}}, {"form": "B", "Ca": {"neighbours_A": {"Cu": [2.66, 2.66, 2.66, 2.67, 2.67, 2.67, 2.67, 2.68, 2.68, 2.68, 2.68, 2.68]}, "next_atom_beyond_those_A": 3.53, "Voronoi_volume_A3": 13.5, "from_the_nearest_Cu_site_A": 0.03, "Bader_charge_e": 1.2}, "emptiest_Cu_site_before_it_was_emptied": {"neighbours_A": {"Cu": [2.53, 2.53, 2.53, 2.53, 2.53, 2.53, 2.53, 2.53, 2.53, 2.53, 2.53, 2.53]}, "next_atom_beyond_those_A": 3.58, "Voronoi_volume_A3": 11.4}, "nearest_atom_to_that_site_now_A": 2.38, "Ca_to_that_A": 4.35, "over_the_lowest_form_eV": {"r²SCAN": 0.7}}], "lowest_form_over_the_lowest_state_of_Ca_here_eV": {"r²SCAN": 0.42, "PBEsol": 0.54, "RPBE": 0.36}, "main_hops": [{"hop": 1, "between_forms": ["A", "B"], "atoms_that_move_A": [["Cu", 2.35], ["Ca", 1.22]], "Ca_at_the_top": {"neighbours_A": {"Cu": [2.6, 2.61, 2.61, 2.64, 2.68, 2.69, 2.77, 2.78, 2.78, 2.79, 2.86, 2.87]}, "next_atom_beyond_those_A": 3.29, "Voronoi_volume_A3": 14.2, "Bader_charge_e": 1.23}, "top_over_its_two_ends_eV": {"r²SCAN": [0.94, 0.23]}, "top_over_the_lowest_form_eV": {"r²SCAN": 0.94}}], "lowest_route_in_any_direction": {"hops_in_a_repeat": 4, "repeat_A": 2.53, "highest_hop": 1, "migration_barrier_eV": {"r²SCAN": 0.94, "PBEsol": 0.93, "RPBE": 0.79}}}, {"defect": "Ca as an interstitial, or on a site beside an interstitial Cu atom", "not_calculated": "The learned potential put this defect's forms, and any routes that it found, over 1 eV above another's."}], "at_the_boundary": [{"defect": "Ca on a site", "searched": {"PET-MAD": {"starts": 25, "forms": 8}, "r²SCAN": {"forms": 1}}, "forms": [{"form": "A", "Ca": {"height_A": 0.0, "neighbours_A": {"Cu": [2.76, 2.76, 2.76, 2.76, 2.79, 2.79, 2.91, 2.91, 2.91, 2.91, 2.92, 2.92, 2.99, 2.99]}, "next_atom_beyond_those_A": 3.5, "Voronoi_volume_A3": 16.0, "from_the_nearest_Cu_site_A": 0.12, "Bader_charge_e": 1.32}, "over_the_lowest_form_eV": {"r²SCAN": 0.0}}], "lowest_form_over_the_lowest_state_of_Ca_here_eV": {"r²SCAN": 0.29, "PBEsol": 0.24, "RPBE": 0.25}}, {"defect": "Ca in place of Cu, with one Cu vacancy", "searched": {"PET-MAD": {"starts": 202, "forms": 114, "paths": 167}, "r²SCAN": {"forms": 19, "paths": 18, "further_tops_looked_at": 9}}, "forms": [{"form": "A", "Ca": {"height_A": 0.0, "neighbours_A": {"Cu": [2.79, 2.8, 2.85, 2.96, 2.96, 2.97, 2.97, 3.08, 3.08, 3.21, 3.21, 3.21, 3.21, 3.46, 3.47, 3.48, 3.61, 3.62, 3.62, 3.62]}, "next_atom_beyond_those_A": 3.99, "Voronoi_volume_A3": 18.7, "from_the_nearest_Cu_site_A": 1.14, "Bader_charge_e": 1.38}, "emptiest_Cu_site_before_it_was_emptied": {"height_A": 1.15, "neighbours_A": {"Cu": [2.29, 2.42, 2.44, 2.44, 2.44, 2.51, 2.52, 2.52, 2.65, 2.65]}, "next_atom_beyond_those_A": 3.43, "Voronoi_volume_A3": 11.9}, "nearest_atom_to_that_site_now_A": 1.15, "Ca_to_that_A": 1.15, "over_the_lowest_form_eV": {"r²SCAN": 0.0}}, {"form": "B", "Ca": {"height_A": 0.12, "neighbours_A": {"Cu": [2.68, 2.75, 2.81, 2.81, 2.81, 2.81, 2.93, 2.94, 2.96, 3.04, 3.09, 3.09, 3.16, 3.28, 3.38]}, "next_atom_beyond_those_A": 3.42, "Voronoi_volume_A3": 17.3, "from_the_nearest_Cu_site_A": 0.39, "Bader_charge_e": 1.34}, "emptiest_Cu_site_before_it_was_emptied": {"height_A": 1.15, "neighbours_A": {"Cu": [2.29, 2.42, 2.44, 2.44, 2.44, 2.51, 2.52, 2.52, 2.65, 2.65]}, "next_atom_beyond_those_A": 3.43, "Voronoi_volume_A3": 11.9}, "nearest_atom_to_that_site_now_A": 2.25, "Ca_to_that_A": 2.28, "over_the_lowest_form_eV": {"r²SCAN": 0.82}}, {"form": "C", "Ca": {"height_A": 0.86, "neighbours_A": {"Cu": [2.72, 2.73, 2.74, 2.76, 2.81, 2.87, 2.91, 2.91, 3.06, 3.18, 3.3, 3.39]}, "next_atom_beyond_those_A": 3.42, "Voronoi_volume_A3": 18.1, "from_the_nearest_Cu_site_A": 1.12, "Bader_charge_e": 1.34}, "emptiest_Cu_site_before_it_was_emptied": {"height_A": 1.15, "neighbours_A": {"Cu": [2.29, 2.42, 2.44, 2.44, 2.44, 2.51, 2.52, 2.52, 2.65, 2.65]}, "next_atom_beyond_those_A": 3.43, "Voronoi_volume_A3": 11.9}, "nearest_atom_to_that_site_now_A": 1.72, "Ca_to_that_A": 1.72, "host_atoms_well_off_their_sites": 2, "over_the_lowest_form_eV": {"r²SCAN": 1.45}}, {"form": "D", "Ca": {"height_A": 1.08, "neighbours_A": {"Cu": [2.63, 2.67, 2.7, 2.71, 2.77, 2.81, 2.83, 2.87, 3.04, 3.09, 3.19, 3.2, 3.28]}, "next_atom_beyond_those_A": 3.36, "Voronoi_volume_A3": 16.9, "from_the_nearest_Cu_site_A": 0.92, "Bader_charge_e": 1.31}, "emptiest_Cu_site_before_it_was_emptied": {"height_A": 1.15, "neighbours_A": {"Cu": [2.29, 2.42, 2.44, 2.44, 2.44, 2.51, 2.52, 2.52, 2.65, 2.65]}, "next_atom_beyond_those_A": 3.43, "Voronoi_volume_A3": 11.9}, "nearest_atom_to_that_site_now_A": 1.72, "Ca_to_that_A": 1.72, "host_atoms_well_off_their_sites": 1, "over_the_lowest_form_eV": {"r²SCAN": 1.47}}, {"form": "E", "Ca": {"height_A": 0.9, "neighbours_A": {"Cu": [2.63, 2.69, 2.73, 2.74, 2.85, 2.86, 2.86, 2.94, 3.02, 3.06, 3.07, 3.13, 3.17, 3.3]}, "next_atom_beyond_those_A": 3.44, "Voronoi_volume_A3": 16.8, "from_the_nearest_Cu_site_A": 0.88, "Bader_charge_e": 1.33}, "emptiest_Cu_site_before_it_was_emptied": {"height_A": 2.71, "neighbours_A": {"Cu": [2.44, 2.44, 2.5, 2.51, 2.51, 2.52, 2.52, 2.54, 2.56, 2.56, 2.56, 2.89]}, "next_atom_beyond_those_A": 3.55, "Voronoi_volume_A3": 11.6}, "nearest_atom_to_that_site_now_A": 1.83, "Ca_to_that_A": 4.35, "host_atoms_well_off_their_sites": 1, "over_the_lowest_form_eV": {"r²SCAN": 2.06}}, {"form": "F", "Ca": {"height_A": 0.84, "neighbours_A": {"Cu": [2.46, 2.73, 2.82, 2.83, 2.89, 2.9, 2.9, 3.0, 3.12, 3.14, 3.19, 3.21]}, "next_atom_beyond_those_A": 3.34, "Voronoi_volume_A3": 17.8, "from_the_nearest_Cu_site_A": 0.57, "Bader_charge_e": 1.32}, "emptiest_Cu_site_before_it_was_emptied": {"height_A": 2.1, "neighbours_A": {"Cu": [2.41, 2.42, 2.51, 2.51, 2.53, 2.53, 2.55, 2.55, 2.55, 2.55, 2.83, 2.83]}, "next_atom_beyond_those_A": 3.56, "Voronoi_volume_A3": 11.8}, "nearest_atom_to_that_site_now_A": 1.41, "Ca_to_that_A": 3.21, "host_atoms_well_off_their_sites": 3, "over_the_lowest_form_eV": {"r²SCAN": 2.23}}, {"form": "G", "Ca": {"height_A": 0.81, "neighbours_A": {"Cu": [2.42, 2.73, 2.74, 2.76, 2.77, 2.8, 2.81, 2.88, 2.89, 3.0, 3.21]}, "next_atom_beyond_those_A": 3.25, "Voronoi_volume_A3": 16.1, "from_the_nearest_Cu_site_A": 0.39, "Bader_charge_e": 1.28}, "emptiest_Cu_site_before_it_was_emptied": {"height_A": 1.15, "neighbours_A": {"Cu": [2.29, 2.42, 2.44, 2.44, 2.44, 2.51, 2.52, 2.52, 2.65, 2.65]}, "next_atom_beyond_those_A": 3.43, "Voronoi_volume_A3": 11.9}, "nearest_atom_to_that_site_now_A": 2.04, "Ca_to_that_A": 4.18, "over_the_lowest_form_eV": {"r²SCAN": 2.36}}], "lowest_form_over_the_lowest_state_of_Ca_here_eV": {"r²SCAN": 0.0, "PBEsol": 0.0, "RPBE": 0.0}, "main_hops": [{"hop": 1, "between_forms": ["one that isn't listed", "E"], "atoms_that_move_A": [["Cu", 1.81], ["Cu", 1.78]], "Cu_at_the_top": {"height_A": 1.81, "neighbours_A": {"Cu": [2.34, 2.43, 2.43, 2.5, 2.58, 2.69, 2.79, 2.95]}, "next_atom_beyond_those_A": 3.0, "Voronoi_volume_A3": 14.2, "Bader_charge_e": 0.06}, "top_over_the_lowest_form_eV": {"r²SCAN": 2.19}}, {"hop": 2, "between_forms": ["D", "F"], "atoms_that_move_A": [["Cu", 1.48], ["Ca", 1.48], ["Cu", 1.27]], "Ca_at_the_top": {"height_A": 0.83, "neighbours_A": {"Cu": [2.48, 2.73, 2.74, 2.88, 2.89, 2.9, 2.95, 2.98, 3.02, 3.05, 3.1]}, "next_atom_beyond_those_A": 3.3, "Voronoi_volume_A3": 17.5, "Bader_charge_e": 1.32}, "top_over_its_two_ends_eV": {"r²SCAN": [0.77, 0.01]}, "top_over_the_lowest_form_eV": {"r²SCAN": 2.24}}, {"hop": 3, "between_forms": ["E", "C"], "atoms_that_move_A": [["Cu", 2.17], ["Cu", 2.1]], "Cu_at_the_top": {"height_A": 0.14, "neighbours_A": {"Cu": [2.25, 2.4, 2.49, 2.53, 2.68, 2.79, 2.8, 2.82, 3.0, 3.02], "Ca": [2.73]}, "next_atom_beyond_those_A": 3.35, "Voronoi_volume_A3": 13.7, "Bader_charge_e": -0.09}, "top_over_its_two_ends_eV": {"r²SCAN": [0.19, 0.8]}, "top_over_the_lowest_form_eV": {"r²SCAN": 2.25}}, {"hop": 4, "between_forms": ["B", "G"], "atoms_that_move_A": [["Cu", 2.71], ["Ca", 2.33]], "Ca_at_the_top": {"height_A": 0.83, "neighbours_A": {"Cu": [2.43, 2.6, 2.64, 2.81, 2.83, 2.85, 2.88, 2.91, 2.91, 3.06]}, "next_atom_beyond_those_A": 3.17, "Voronoi_volume_A3": 16.4, "Bader_charge_e": 1.28}, "top_over_its_two_ends_eV": {"r²SCAN": [1.92, 0.38]}, "top_over_the_lowest_form_eV": {"r²SCAN": 2.74}}], "lowest_route_along_[001]": {"highest_hop": 3, "migration_barrier_eV": {"r²SCAN": 2.25, "PBEsol": 2.32, "RPBE": 1.95}}, "lowest_route_along_[1-30]": {"hops_in_a_repeat": 17, "repeat_A": {"[001]": 0.0, "[1-30]": 5.65}, "highest_hop": 4, "migration_barrier_eV": {"r²SCAN": 2.74, "PBEsol": 2.8, "RPBE": 2.42}}}, {"defect": "Ca as an interstitial, or on a site beside an interstitial Cu atom", "searched": {"PET-MAD": {"starts": 142, "forms": 65, "paths": 297}, "r²SCAN": {"forms": 10, "paths": 6, "further_tops_looked_at": 20}}, "forms": [{"form": "A", "Ca": {"height_A": 0.0, "neighbours_A": {"Cu": [2.78, 2.78, 2.78, 2.78, 2.81, 2.81, 2.92, 2.92, 2.96, 2.96, 2.96, 2.96, 2.99, 3.0]}, "next_atom_beyond_those_A": 3.4, "Voronoi_volume_A3": 16.3, "from_the_nearest_Cu_site_A": 0.13, "Bader_charge_e": 1.33}, "Cu_atom_farthest_off_a_site": {"height_A": 0.0, "neighbours_A": {"Cu": [2.31, 2.31, 2.31, 2.37, 2.37, 2.37, 2.38, 2.51, 2.51, 2.78, 2.79]}, "next_atom_beyond_those_A": 3.82, "Voronoi_volume_A3": 10.4, "from_the_nearest_Cu_site_A": 1.91}, "Ca_to_that_A": 3.87, "host_atoms_well_off_their_sites": 1, "over_the_lowest_form_eV": {"r²SCAN": 0.0}}, {"form": "B", "Ca": {"height_A": 0.0, "neighbours_A": {"Cu": [2.51, 2.66, 2.66, 2.8, 2.8, 2.86, 2.87, 2.87, 2.87, 2.95, 2.95, 2.95, 2.95, 3.0, 3.01]}, "next_atom_beyond_those_A": 3.48, "Voronoi_volume_A3": 15.1, "from_the_nearest_Cu_site_A": 0.25, "Bader_charge_e": 1.28}, "Cu_atom_farthest_off_a_site": {"height_A": 0.01, "neighbours_A": {"Cu": [2.24, 2.24, 2.39, 2.39, 2.39, 2.39, 2.44, 2.44], "Ca": [2.51]}, "next_atom_beyond_those_A": 2.94, "Voronoi_volume_A3": 10.5, "from_the_nearest_Cu_site_A": 1.88}, "Ca_to_that_A": 2.51, "host_atoms_well_off_their_sites": 1, "over_the_lowest_form_eV": {"r²SCAN": 0.82}}, {"form": "C", "Ca": {"height_A": 1.84, "neighbours_A": {"Cu": [2.75, 2.77, 2.8, 2.81, 2.85, 2.86, 2.87, 2.97, 3.0, 3.0, 3.05, 3.11, 3.16, 3.25, 3.44]}, "next_atom_beyond_those_A": 3.53, "Voronoi_volume_A3": 17.2, "from_the_nearest_Cu_site_A": 1.2, "Bader_charge_e": 1.34}, "Cu_atom_farthest_off_a_site": {"height_A": 0.43, "neighbours_A": {"Cu": [2.31, 2.35, 2.43, 2.45, 2.49, 2.5, 2.53, 2.56, 2.57]}, "next_atom_beyond_those_A": 3.16, "Voronoi_volume_A3": 12.4, "from_the_nearest_Cu_site_A": 1.83}, "Ca_to_that_A": 3.16, "host_atoms_well_off_their_sites": 8, "over_the_lowest_form_eV": {"r²SCAN": 1.26}}, {"form": "D", "Ca": {"height_A": 2.46, "neighbours_A": {"Cu": [2.64, 2.66, 2.66, 2.71, 2.72, 2.72, 2.75, 2.76, 2.77, 2.78, 2.85, 2.88, 3.12]}, "next_atom_beyond_those_A": 3.4, "Voronoi_volume_A3": 14.6, "from_the_nearest_Cu_site_A": 0.25, "Bader_charge_e": 1.25}, "Cu_atom_farthest_off_a_site": {"height_A": 0.04, "neighbours_A": {"Cu": [2.31, 2.36, 2.36, 2.36, 2.36, 2.44, 2.45, 2.47, 2.48, 3.02], "Ca": [2.64]}, "next_atom_beyond_those_A": 3.68, "Voronoi_volume_A3": 10.7, "from_the_nearest_Cu_site_A": 1.97}, "Ca_to_that_A": 2.64, "host_atoms_well_off_their_sites": 1, "over_the_lowest_form_eV": {"r²SCAN": 1.49}}, {"form": "E", "Ca": {"height_A": 1.57, "neighbours_A": {"Cu": [2.56, 2.63, 2.65, 2.7, 2.76, 2.81, 2.82, 2.84, 2.97, 3.05, 3.05, 3.24, 3.25, 3.27, 3.33]}, "next_atom_beyond_those_A": 3.72, "Voronoi_volume_A3": 15.9, "from_the_nearest_Cu_site_A": 0.79, "Bader_charge_e": 1.29}, "Cu_atom_farthest_off_a_site": {"height_A": 0.27, "neighbours_A": {"Cu": [2.3, 2.35, 2.36, 2.37, 2.41, 2.42, 2.46, 2.55, 2.57, 2.58, 2.66]}, "next_atom_beyond_those_A": 3.26, "Voronoi_volume_A3": 10.7, "from_the_nearest_Cu_site_A": 1.83}, "Ca_to_that_A": 4.74, "host_atoms_well_off_their_sites": 3, "over_the_lowest_form_eV": {"r²SCAN": 1.84}}, {"form": "F", "Ca": {"height_A": 1.76, "neighbours_A": {"Cu": [2.55, 2.55, 2.69, 2.73, 2.73, 2.74, 2.75, 2.8, 3.01, 3.07]}, "next_atom_beyond_those_A": 3.21, "Voronoi_volume_A3": 15.8, "from_the_nearest_Cu_site_A": 1.23, "Bader_charge_e": 1.28}, "Cu_atom_farthest_off_a_site": {"height_A": 0.29, "neighbours_A": {"Cu": [2.32, 2.36, 2.39, 2.39, 2.4, 2.45, 2.46, 2.57, 2.71], "Ca": [2.73]}, "next_atom_beyond_those_A": 3.25, "Voronoi_volume_A3": 11.6, "from_the_nearest_Cu_site_A": 1.75}, "Ca_to_that_A": 2.73, "host_atoms_well_off_their_sites": 3, "over_the_lowest_form_eV": {"r²SCAN": 1.93}}], "lowest_form_over_the_lowest_state_of_Ca_here_eV": {"r²SCAN": 0.42, "PBEsol": 0.37, "RPBE": 0.37}, "main_hops": [{"hop": 1, "between_forms": ["C", "D"], "atoms_that_move_A": [["Cu", 1.72], ["Cu", 1.54], ["Cu", 1.5], ["Ca", 1.42], ["Cu", 1.4], ["Cu", 1.23], ["Cu", 1.13], ["Cu", 0.89]], "Ca_at_the_top": {"height_A": 2.31, "neighbours_A": {"Cu": [2.67, 2.68, 2.69, 2.69, 2.72, 2.75, 2.78, 2.78, 3.01, 3.03, 3.09, 3.1, 3.12, 3.15, 3.25]}, "next_atom_beyond_those_A": 3.63, "Voronoi_volume_A3": 15.7, "Bader_charge_e": 1.29}, "top_over_its_two_ends_eV": {"r²SCAN": [0.47, 0.23]}, "top_over_the_lowest_form_eV": {"r²SCAN": 1.72}}, {"hop": 2, "between_forms": ["F", "B"], "atoms_that_move_A": [["Ca", 2.2], ["Cu", 2.17], ["Cu", 1.65], ["Cu", 1.63], ["Cu", 0.83]], "Ca_at_the_top": {"height_A": 1.45, "neighbours_A": {"Cu": [2.56, 2.69, 2.72, 2.74, 2.74, 2.75, 2.82, 2.87, 2.88, 3.09, 3.27]}, "next_atom_beyond_those_A": 3.33, "Voronoi_volume_A3": 16.6, "Bader_charge_e": 1.3}, "top_over_its_two_ends_eV": {"r²SCAN": [0.14, 1.24]}, "top_over_the_lowest_form_eV": {"r²SCAN": 2.06}}, {"hop": 3, "between_forms": ["F", "E"], "atoms_that_move_A": [["Cu", 1.75], ["Cu", 1.73]], "Cu_at_the_top": {"height_A": 0.72, "neighbours_A": {"Cu": [2.33, 2.33, 2.4, 2.43, 2.43, 2.47, 2.57, 2.69, 2.7]}, "next_atom_beyond_those_A": 2.92, "Voronoi_volume_A3": 12.3, "Bader_charge_e": 0.02}, "top_over_its_two_ends_eV": {"r²SCAN": [0.2, 0.29]}, "top_over_the_lowest_form_eV": {"r²SCAN": 2.12}}], "lowest_route_along_[001]": {"highest_hop": 1, "migration_barrier_eV": {"r²SCAN": 1.72, "PBEsol": 1.74, "RPBE": 1.51}}, "lowest_route_along_[1-30]": {"highest_hop": 3, "migration_barrier_eV": {"r²SCAN": 2.12, "PBEsol": 2.17, "RPBE": 1.88}}}], "result": {"in the perfect crystal": {"carried_in_r²SCAN_by": "Ca in place of Cu, with one Cu vacancy", "activation_energy_eV": {"r²SCAN": 1.35, "PBEsol": 1.47, "RPBE": 1.15}}, "along [001]": {"carried_in_r²SCAN_by": "Ca as an interstitial, or on a site beside an interstitial Cu atom", "activation_energy_eV": {"r²SCAN": 2.15, "PBEsol": 2.12, "RPBE": 1.88}}, "along [1-30]": {"carried_in_r²SCAN_by": "Ca as an interstitial, or on a site beside an interstitial Cu atom", "activation_energy_eV": {"r²SCAN": 2.55, "PBEsol": 2.54, "RPBE": 2.25}}, "segregation_energy_eV_negative_if_bound": {"r²SCAN": -2.38, "PBEsol": -2.29, "RPBE": -2.11}, "easiest_top_over_the_lowest_state_in_the_perfect_crystal_eV": {"r²SCAN": -0.23, "PBEsol": -0.17, "RPBE": -0.23}, "easiest_direction_less_the_perfect_crystal_eV": {"r²SCAN": 0.8, "PBEsol": 0.64, "RPBE": 0.72}, "agreement": "The methods agree on the sign. In r²SCAN, PBEsol and RPBE the activation energy is higher along the boundary. They span 0.16 eV, or 20% of the largest.", "with_the_segregation_energy_counted": {"about": "That difference plus the segregation energy is the change in the activation energy of the flux of Ca, while it's dilute and in equilibrium with the perfect crystal. A strongly bound one soon fills its sites, and then gains less.", "easiest_direction_less_the_perfect_crystal_eV": {"r²SCAN": -1.58, "PBEsol": -1.65, "RPBE": -1.38}, "agreement": "The methods agree on the sign. In r²SCAN, PBEsol and RPBE that flux has a lower activation energy along the boundary. They span 0.27 eV, or 16% of the largest."}, "log10_rates": {"about": "The common logarithm of (kT/h) exp(−E/kT), per second, with that activation energy as E. The prefactor is assumed, and entropies and correlation are left out, so it may be off by a few powers of ten.", "at_100_C": {"easiest direction": {"r²SCAN": -16.1, "PBEsol": -15.7, "RPBE": -12.5, "spread": 3.6}, "perfect crystal": {"r²SCAN": -5.3, "PBEsol": -7.0, "RPBE": -2.6, "spread": 4.4}}, "at_400_C": {"easiest direction": {"r²SCAN": -2.9, "PBEsol": -2.7, "RPBE": -0.9, "spread": 2.0}, "perfect crystal": {"r²SCAN": 3.0, "PBEsol": 2.1, "RPBE": 4.5, "spread": 2.4}}}}, "structures": {"of": "Ca as an interstitial, or on a site beside an interstitial Cu atom, at the boundary, relaxed in r²SCAN", "cell_A": [[7.1513, 5.6536, 0.0], [-7.1513, 5.6536, 0.0], [0.0, 0.0, 23.2678]], "boundary_at_z_A": 11.63, "symbols": "Cu Cu Cu Cu Cu Cu Cu Cu Cu Cu Cu Cu Cu Cu Cu Cu Cu Cu Cu Cu Cu Cu Cu Cu Cu Cu Cu Cu Cu Cu Cu Cu Cu Cu Cu Cu Cu Cu Cu Cu Cu Cu Cu Cu Cu Cu Cu Cu Cu Cu Cu Cu Cu Cu Cu Cu Cu Cu Cu Cu Cu Cu Cu Cu Cu Cu Cu Cu Cu Cu Cu Cu Cu Cu Cu Cu Cu Cu Cu Cu Cu Cu Cu Cu Cu Cu Cu Cu Cu Cu Cu Cu Cu Cu Cu Cu Cu Cu Cu Cu Cu Cu Cu Cu Cu Cu Cu Cu Cu Cu Cu Cu Cu Cu Cu Cu Cu Cu Cu Cu Cu Cu Cu Cu Cu Cu Cu Cu Cu Cu Cu Cu Cu Cu Cu Cu Cu Cu Cu Cu Cu Cu Cu Cu Cu Cu Cu Cu Cu Cu Cu Cu Cu Cu Cu Cu Cu Cu Cu Cu Ca", "lowest_form_A": [[-0.89, 10.37, 0.0], [-2.68, 6.55, 0.0], [-2.68, 8.78, 1.15], [-0.89, 7.06, 1.56], [-0.89, 7.06, 21.7], [-2.68, 8.78, 22.12], [2.68, 4.71, 0.0], [0.89, 0.9, 0.0], [0.89, 3.13, 1.15], [2.68, 1.4, 1.56], [2.68, 1.4, 21.7], [0.89, 3.13, 22.12], [2.68, 10.37, 0.0], [0.89, 6.55, 0.0], [0.89, 8.78, 1.15], [2.68, 7.06, 1.56], [2.68, 7.06, 21.7], [0.89, 8.78, 22.12], [6.26, 10.37, 0.0], [4.47, 6.55, 0.0], [4.47, 8.78, 1.15], [6.26, 7.06, 1.56], [6.26, 7.06, 21.7], [4.47, 8.78, 22.12], [-2.68, 11.01, 2.08], [-0.89, 9.35, 2.69], [-2.68, 7.6, 3.27], [-0.89, 5.92, 3.8], [-2.68, 9.89, 4.36], [-0.88, 8.18, 4.94], [-2.66, 6.48, 5.5], [-0.89, 10.44, 6.04], [-2.68, 8.75, 6.58], [-0.84, 7.03, 7.21], [-2.7, 10.99, 7.71], [-0.9, 9.32, 8.28], [-2.67, 7.56, 8.75], [-0.87, 5.87, 9.5], [-2.64, 9.96, 9.95], [-1.11, 8.07, 10.44], [-2.8, 6.47, 11.64], [-0.92, 10.24, 11.63], [-1.11, 8.07, 12.82], [-2.64, 9.95, 13.32], [-0.87, 5.87, 13.77], [-2.67, 7.56, 14.52], [-0.9, 9.31, 14.98], [-2.7, 10.99, 15.56], [-0.84, 7.03, 16.06], [-2.68, 8.74, 16.68], [-0.89, 10.44, 17.22], [-2.67, 6.48, 17.77], [-0.88, 8.18, 18.32], [-2.68, 9.89, 18.91], [-0.89, 5.92, 19.47], [-2.68, 7.6, 20.0], [-0.89, 9.35, 20.58], [-2.68, 11.01, 21.19], [0.89, 5.36, 2.08], [2.69, 3.7, 2.68], [0.89, 1.95, 3.26], [2.69, 0.27, 3.8], [0.89, 4.23, 4.34], [2.68, 2.53, 4.92], [0.9, 0.83, 5.47], [2.66, 4.78, 6.04], [0.9, 3.09, 6.59], [2.67, 1.39, 7.15], [0.9, 5.33, 7.79], [2.68, 3.66, 8.28], [0.9, 1.97, 8.86], [2.72, 0.3, 9.44], [0.9, 4.12, 10.12], [2.92, 2.55, 10.43], [0.9, -1.34, 13.42], [2.8, 4.68, 11.63], [2.92, 2.55, 12.84], [0.9, 4.12, 13.15], [2.72, 0.3, 13.83], [0.9, 1.97, 14.41], [2.68, 3.66, 14.98], [0.9, 5.33, 15.48], [2.67, 1.39, 16.11], [0.9, 3.09, 16.68], [2.66, 4.78, 17.23], [0.9, 0.83, 17.8], [2.68, 2.53, 18.35], [0.9, 4.23, 18.93], [2.69, 0.27, 19.47], [0.9, 1.95, 20.0], [2.68, 3.7, 20.59], [0.89, 5.36, 21.19], [0.89, 11.01, 2.09], [2.68, 9.35, 2.69], [0.89, 7.6, 3.27], [2.68, 5.92, 3.8], [0.89, 9.88, 4.37], [2.67, 8.18, 4.94], [0.9, 6.47, 5.5], [2.68, 10.44, 6.04], [0.9, 8.74, 6.65], [2.63, 7.03, 7.21], [0.9, 11.04, 7.71], [2.69, 9.32, 8.28], [0.9, 7.59, 9.0], [2.66, 5.87, 9.5], [0.9, 9.97, 9.85], [2.9, 8.07, 10.44], [0.9, 6.2, 11.62], [2.72, 10.23, 11.63], [2.9, 8.07, 12.82], [0.9, 8.5, 11.63], [2.66, 5.87, 13.77], [0.9, 7.58, 14.26], [2.69, 9.31, 14.98], [0.9, 11.04, 15.56], [2.64, 7.03, 16.06], [0.9, 8.74, 16.62], [2.68, 10.44, 17.22], [0.9, 6.47, 17.77], [2.67, 8.18, 18.33], [0.9, 9.88, 18.9], [2.68, 5.92, 19.47], [0.9, 7.6, 20.0], [2.68, 9.35, 20.58], [0.9, 11.01, 21.18], [4.47, 11.01, 2.08], [6.26, 9.35, 2.68], [4.46, 7.6, 3.27], [6.25, 5.92, 3.8], [4.47, 9.89, 4.35], [6.26, 8.19, 4.92], [4.46, 6.48, 5.5], [6.28, 10.44, 6.04], [4.47, 8.75, 6.58], [6.27, 7.05, 7.15], [4.5, 10.99, 7.71], [6.27, 9.31, 8.28], [4.46, 7.56, 8.75], [6.22, 5.95, 9.44], [4.44, 9.96, 9.95], [6.03, 8.2, 10.43], [4.59, 6.47, 11.63], [6.15, 10.33, 11.63], [6.03, 8.2, 12.84], [4.43, 9.96, 13.32], [6.22, 5.95, 13.83], [4.46, 7.56, 14.52], [6.27, 9.32, 14.98], [4.5, 10.99, 15.56], [6.27, 7.04, 16.11], [4.47, 8.75, 16.68], [6.28, 10.44, 17.23], [4.46, 6.48, 17.77], [6.26, 8.18, 18.35], [4.47, 9.89, 18.91], [6.25, 5.92, 19.47], [4.46, 7.6, 20.0], [6.25, 9.35, 20.59], [4.47, 11.01, 21.19], [0.9, 1.07, 11.63]], "top_of_the_easiest_route_A": [[-0.89, 10.37, 0.0], [-2.68, 6.55, 0.0], [-2.68, 8.78, 1.15], [-0.89, 7.06, 1.56], [-0.89, 7.06, 21.7], [-2.68, 8.78, 22.12], [2.68, 4.71, 0.0], [0.89, 0.9, 0.0], [0.89, 3.13, 1.15], [2.68, 1.4, 1.56], [2.68, 1.4, 21.7], [0.89, 3.13, 22.12], [2.68, 10.37, 0.0], [0.89, 6.55, 0.0], [0.89, 8.78, 1.15], [2.68, 7.06, 1.56], [2.68, 7.06, 21.7], [0.89, 8.78, 22.12], [6.26, 10.37, 0.0], [4.47, 6.55, 0.0], [4.47, 8.78, 1.15], [6.26, 7.06, 1.56], [6.26, 7.06, 21.7], [4.47, 8.78, 22.12], [-2.69, 11.01, 2.07], [-0.9, 9.36, 2.66], [-2.68, 7.6, 3.26], [-0.89, 5.92, 3.81], [-2.69, 9.88, 4.35], [-0.9, 8.21, 4.89], [-2.68, 6.49, 5.5], [-0.9, 10.48, 6.02], [-2.66, 8.75, 6.66], [-0.82, 7.04, 7.02], [-2.72, 11.03, 7.69], [-0.85, 9.44, 8.26], [-2.7, 10.16, 9.89], [0.03, 5.75, 9.84], [-2.52, 8.62, 11.62], [-2.81, 6.35, 12.15], [-0.91, 10.42, 11.62], [-0.81, 8.06, 13.04], [-2.62, 10.0, 13.47], [-0.91, 5.83, 13.87], [-2.73, 7.59, 14.42], [-0.87, 9.33, 15.06], [-2.67, 11.02, 15.62], [-0.91, 7.03, 16.08], [-2.69, 8.73, 16.67], [-0.89, 10.44, 17.27], [-2.69, 6.47, 17.77], [-0.9, 8.17, 18.34], [-2.68, 9.88, 18.92], [-0.9, 5.92, 19.46], [-2.68, 7.6, 20.0], [-0.9, 9.35, 20.59], [-2.68, 11.01, 21.19], [0.9, 5.35, 2.09], [2.68, 3.68, 2.69], [0.9, 1.94, 3.27], [2.69, 0.28, 3.79], [0.9, 4.2, 4.37], [2.7, 2.52, 4.96], [0.89, 0.84, 5.48], [2.69, 4.75, 6.05], [0.9, 3.07, 6.66], [2.72, 1.41, 7.23], [0.91, 5.35, 7.67], [2.64, 3.66, 8.4], [0.86, 1.95, 8.93], [2.62, 0.2, 9.41], [0.87, 3.73, 10.71], [2.67, 2.3, 10.5], [0.81, 0.94, 11.62], [2.84, 4.7, 11.69], [2.59, 2.48, 12.84], [0.89, 4.19, 13.28], [2.59, 0.22, 13.83], [0.88, 1.94, 14.44], [2.67, 3.66, 15.01], [0.89, 5.31, 15.55], [2.67, 1.38, 16.1], [0.88, 3.08, 16.68], [2.67, 4.78, 17.25], [0.89, 0.82, 17.79], [2.68, 2.52, 18.34], [0.88, 4.23, 18.92], [2.68, 0.26, 19.47], [0.9, 1.94, 20.0], [2.68, 3.69, 20.59], [0.89, 5.35, 21.19], [0.9, 11.01, 2.07], [2.69, 9.36, 2.67], [0.9, 7.61, 3.26], [2.69, 5.91, 3.79], [0.89, 9.91, 4.32], [2.69, 8.2, 4.91], [0.94, 6.47, 5.43], [2.68, 10.46, 6.02], [0.9, 8.8, 6.53], [2.67, 7.04, 7.14], [0.9, 11.07, 7.68], [2.68, 9.32, 8.26], [0.88, 7.69, 8.7], [2.51, 5.92, 9.52], [0.87, 10.03, 9.95], [2.56, 8.15, 10.47], [1.0, 6.34, 12.07], [2.61, 10.37, 11.62], [2.63, 8.13, 12.81], [0.87, 9.84, 13.24], [2.7, 5.9, 13.85], [0.95, 7.54, 14.5], [2.66, 9.28, 15.0], [0.89, 10.98, 15.55], [2.71, 7.02, 16.13], [0.9, 8.73, 16.7], [2.68, 10.43, 17.23], [0.88, 6.47, 17.77], [2.68, 8.18, 18.36], [0.9, 9.88, 18.93], [2.67, 5.92, 19.48], [0.89, 7.6, 20.0], [2.68, 9.35, 20.59], [0.9, 11.01, 21.19], [4.48, 11.01, 2.08], [6.26, 9.35, 2.69], [4.47, 7.61, 3.26], [6.25, 5.93, 3.78], [4.48, 9.88, 4.36], [6.26, 8.17, 4.94], [4.46, 6.48, 5.47], [6.28, 10.4, 6.05], [4.48, 8.7, 6.61], [6.24, 7.08, 7.21], [4.46, 10.9, 7.64], [6.3, 9.39, 8.42], [4.37, 7.56, 8.89], [6.26, 5.99, 9.46], [4.42, 9.91, 10.01], [6.03, 8.11, 10.5], [4.43, 6.62, 11.78], [6.1, 10.4, 11.7], [6.3, 8.16, 12.8], [4.4, 9.78, 13.29], [6.32, 5.94, 13.79], [4.48, 7.54, 14.37], [6.24, 9.28, 14.99], [4.44, 10.98, 15.52], [6.26, 7.02, 16.1], [4.46, 8.72, 16.66], [6.24, 10.43, 17.22], [4.48, 6.48, 17.82], [6.25, 8.18, 18.34], [4.47, 9.88, 18.91], [6.26, 5.92, 19.49], [4.47, 7.6, 20.01], [6.26, 9.35, 20.59], [4.47, 11.01, 21.19], [-0.04, 8.13, 10.88], [-2.17, 7.25, 9.33]]}, "notes_on_the_results": {"doubts": ["For Ca as an interstitial, or on a site beside an interstitial Cu atom, at the boundary: its highest hop along [001] moves 8 atoms at once, by 10.8 Å in all, in a cell only 9.1 Å wide, so its barrier may depend on that width."]}, "run_times": ["search for forms and paths on the learned potential PET-MAD, 24 runs (107 to 161 atoms): 2 to 3,245 s each on 8 vCPUs (AMD EPYC, AMD EPYC 9755, Intel Xeon).", "search for forms and paths on the learned potential PET-MAD, 3 runs (159 to 161 atoms): 70 to 3,482 s each on 16 vCPUs (AMD EPYC 9755, Intel Xeon).", "force constants on the learned potential PET-MAD, from which DFT's optimiser starts, 20 runs (159 to 161 atoms): 49 to 262 s each on 8 vCPUs (AMD EPYC, AMD EPYC 9755, Intel Xeon).", "r²SCAN relaxations of forms, paths and saddles in the DFT code, 26 runs (159 to 161 atoms): 10 to 160 s each on one H100.", "r²SCAN single point, with a search for lower electronic states, in the DFT code, 25 runs (107 to 161 atoms): 34 to 71 s each on one H100.", "PBEsol stresses of the perfect crystal, for its lattice, in the DFT code (1 atoms): 4 s on 16 vCPUs (AMD EPYC).", "PBEsol single point, with a search for lower electronic states, in the DFT code, 8 runs (159 to 161 atoms): 27 to 35 s each on one H100.", "RPBE stresses of the perfect crystal, for its lattice, in the DFT code (1 atoms): 5 s on 16 vCPUs (AMD EPYC).", "RPBE single point, with a search for lower electronic states, in the DFT code, 7 runs (159 to 161 atoms): 30 to 38 s each on one H100.", "RPBE single point, with a search for lower electronic states, in the DFT code, 2 runs (159 to 160 atoms): 482 to 808 s each on 16 vCPUs (AMD EPYC, Intel Xeon 6975P-C).", "r²SCAN single point, with a search for lower electronic states, in the DFT code, 2 runs (108 to 160 atoms): 371 to 796 s each on 16 vCPUs (AMD EPYC).", "PBEsol single point, with a search for lower electronic states, in the DFT code (160 atoms): 453 s on 16 vCPUs (AMD EPYC).", "r²SCAN relaxations of forms, paths and saddles in the DFT code, 4 runs (107 to 108 atoms): 221 to 514 s each on 8 vCPUs (AMD EPYC 9755).", "PBEsol single point, with a search for lower electronic states, in the DFT code, 4 runs (107 to 108 atoms): 311 to 878 s each on 8 vCPUs (AMD EPYC, AMD EPYC 9755).", "RPBE single point, with a search for lower electronic states, in the DFT code, 4 runs (107 to 108 atoms): 339 to 673 s each on 8 vCPUs (AMD EPYC, AMD EPYC 9755)."]}